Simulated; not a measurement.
{"material": "amorphous Sc₂O₃ on Si₃Ge", "family": "amorphous insulators on silicon, germanium and other cubic channels", "design": {"channel": "Si3Ge", "host": "Sc", "guest": null, "share": 0.4, "nitrogen": 0}, "what": "one periodic stack of amorphous Sc₂O₃ and Si₃Ge(001), with two interfaces", "formula": "Sc48Ge24O88Si64", "method": "A stack is periodic, with two abrupt interfaces on Si₃Ge(001), and has no native oxide, interlayer, hydrogen or fixed charge. The insulator has just enough extra anions to take the electrons of the faces' cut bonds. The channel is an unstrained, ordered cell of eight atoms, and not a random alloy. The insulator was melted and quenched between the faces by the learned potential PET-MAD, with every mass set to 25 u, under restraints that keep the channel whole, its back bonds free of anions, the anions apart and the film unpolarised. Then r²SCAN relaxed it for up to about eight steps at one k-point, with the channel's inner planes held, and lined up the two sides by the potentials at their atoms. The insulator's edges are medians over 6 cells of the glass alone, which PET-MAD quenched and r²SCAN relaxed. They are from PBE0 with 1/ε∞ of exact exchange, in one snapshot of PET-MAD's zero-point and 300 K vibrations. The channel's edges are HSE06's at r²SCAN's lattice, with the valence edge raised as spin–orbit coupling raises r²SCAN's. The code is our DFT code, but for the channel's lattice and spin–orbit shift and the glass's ε∞, which are VASP's.", "check_against_measurements": {"summary": "This method failed its check, against internal photoemission from one group on 12 channels and photoemission from seven groups on silicon. Between channels, a change in the insulator's conduction edge over the channel's valence edge was 0.68 eV off (root mean square), where 0.5 was allowed and predicting no change gives 0.70. A change of insulator was 0.69 eV off for electrons, against 0.64, and 0.87 for holes, against 0.92. Without silica, both were about twice as far off as predicting no change. Against internal photoemission, the conduction edges of insulators other than silica lay 0.5 eV too low on silicon, on average, and 0.5 eV too high on germanium. Barriers for holes were 0.7 eV too high on average, and Al₂O₃'s and HfO₂'s on silicon 0.9 to 2.3 eV too high. Nine of the alloy channels weren't compared, SiGe among them. The channel's gap, which the barrier for electrons subtracts, is unchecked, as are the density, the permittivity and the bonds.", "properties": {}}, "caveats": ["The potential feels no long-range field, and it sets where the ions near the interface end up, and so the interface's dipole. Melting eight pairs again in r²SCAN moved their mean barriers by up to 0.7 eV, and the standard errors leave that out.", "A stack has a gap if r²SCAN gives it over 0.3 eV at its one k-point. The others are averaged in, and the mean is unsound if they are the majority.", "By our own rule, a cell is partly crystallised if its cations' strongest Bragg peak is over half a perfect crystal's. Glassy ones have 0.15 to 0.4 of it, and some lie between.", "The hybrid's gaps of these glasses can miss those of real films by about 2 eV either way. Silica's is 9.9 eV against a measured 8.9 (Afanas'ev and Stesmans, 2000)."], "against_photoemission": "This very pair wasn't compared. In the check's Sc₂O₃ on Si, the insulator's conduction edge over the channel's valence edge is 0.33 eV below one group's measured value, and the barrier for holes is 0.51 eV above what follows from that group's gap of the insulator. This design may miss by another amount.", "this_stack": {"electron_barrier_ev": 1.681, "hole_barrier_ev": 3.181, "r2scan_gap_at_one_k_point_ev": 1.228}, "mean_of_all_stacks": {"electron_barrier_ev": 1.84, "hole_barrier_ev": 3.022, "percent_with_a_gap": 90.0}, "partly_crystallised": false, "strongest_bragg_peak_of_the_cations": 0.406, "mean_atom_of_the_channel_faces": {"bonds_to_insulator_anions": 1.938, "bonds_to_insulator_cations": 0.0, "bonds_along_the_face": 0.125, "share_with_under_four_bonds": 0.0}, "largest_force_left_ev_angstrom": 0.328, "quench_ps": 13.8, "structure_from_learned_potential": {"lattice_angstrom": [[10.99, 0.0, 0.0], [0.0, 10.99, 0.0], [0.0, 0.0, 30.506]], "sites_fractional": [["Si", 0.9702, 0.984, 0.4573], ["Si", 0.3108, 0.2987, 0.4538], ["Si", 0.0258, 0.5303, 0.4549], ["Si", 0.2504, 0.7196, 0.4546], ["Si", 0.5153, 0.0319, 0.449], ["Si", 0.7364, 0.223, 0.4578], ["Si", 0.4734, 0.4591, 0.4438], ["Si", 0.7586, 0.7799, 0.4503], ["Ge", 0.1313, 0.3759, 0.4122], ["Si", 0.3775, 0.1403, 0.4055], ["Ge", 0.129, 0.8748, 0.4142], ["Si", 0.3781, 0.6178, 0.4038], ["Ge", 0.6325, 0.3595, 0.4053], ["Si", 0.878, 0.1265, 0.4082], ["Ge", 0.6178, 0.881, 0.4043], ["Si", 0.8775, 0.6323, 0.4094], ["Si", 0.0035, 0.2513, 0.3636], ["Ge", 0.2492, 0.002, 0.3638], ["Si", 0.0033, 0.7538, 0.363], ["Ge", 0.2473, 0.498, 0.3598], ["Si", 0.5022, 0.2493, 0.358], ["Ge", 0.753, 0.0049, 0.3602], ["Si", 0.4988, 0.7486, 0.3603], ["Ge", 0.7539, 0.5025, 0.3628], ["Si", 0.1236, 0.1264, 0.3152], ["Si", 0.3764, 0.3736, 0.3152], ["Si", 0.1236, 0.6264, 0.3152], ["Si", 0.3764, 0.8736, 0.3152], ["Si", 0.6236, 0.1264, 0.3152], ["Si", 0.8764, 0.3736, 0.3152], ["Si", 0.6236, 0.6264, 0.3152], ["Si", 0.8764, 0.8736, 0.3152], ["Si", 0.9986, 0.0014, 0.2712], ["Si", 0.2514, 0.2486, 0.2712], ["Si", 0.9986, 0.5014, 0.2712], ["Si", 0.2514, 0.7486, 0.2712], ["Si", 0.4986, 0.0014, 0.2712], ["Si", 0.7514, 0.2486, 0.2712], ["Si", 0.4986, 0.5014, 0.2712], ["Si", 0.7514, 0.7486, 0.2712], ["Ge", 0.1236, 0.3736, 0.2262], ["Si", 0.3764, 0.1264, 0.2262], ["Ge", 0.1236, 0.8736, 0.2262], ["Si", 0.3764, 0.6264, 0.2262], ["Ge", 0.6236, 0.3736, 0.2262], ["Si", 0.8764, 0.1264, 0.2262], ["Ge", 0.6236, 0.8736, 0.2262], ["Si", 0.8764, 0.6264, 0.2262], ["Si", 0.9986, 0.2486, 0.1801], ["Ge", 0.2514, 0.0014, 0.1801], ["Si", 0.9986, 0.7486, 0.1801], ["Ge", 0.2514, 0.5014, 0.1801], ["Si", 0.4986, 0.2486, 0.1801], ["Ge", 0.7514, 0.0014, 0.1801], ["Si", 0.4986, 0.7486, 0.1801], ["Ge", 0.7514, 0.5014, 0.1801], ["Si", 0.1236, 0.1264, 0.1351], ["Si", 0.3764, 0.3736, 0.1351], ["Si", 0.1236, 0.6264, 0.1351], ["Si", 0.3764, 0.8736, 0.1351], ["Si", 0.6236, 0.1264, 0.1351], ["Si", 0.8764, 0.3736, 0.1351], ["Si", 0.6236, 0.6264, 0.1351], ["Si", 0.8764, 0.8736, 0.1351], ["Si", 0.9988, 0.0008, 0.0903], ["Si", 0.2537, 0.2479, 0.09], ["Si", 0.0012, 0.5009, 0.0922], ["Si", 0.258, 0.7433, 0.0891], ["Si", 0.501, 0.9979, 0.0889], ["Si", 0.7504, 0.2518, 0.0908], ["Si", 0.4991, 0.5042, 0.0866], ["Si", 0.7504, 0.7502, 0.0884], ["Ge", 0.1213, 0.3711, 0.047], ["Si", 0.3843, 0.1315, 0.0442], ["Ge", 0.1278, 0.8716, 0.0471], ["Si", 0.3759, 0.6238, 0.0362], ["Ge", 0.6337, 0.3808, 0.0426], ["Si", 0.876, 0.1295, 0.0463], ["Ge", 0.6244, 0.8721, 0.0395], ["Si", 0.8889, 0.6311, 0.0469], ["Si", 0.9836, 0.2644, 0.0013], ["Ge", 0.2563, 0.9945, 0.9997], ["Si", 0.0293, 0.7331, 0.0001], ["Ge", 0.2197, 0.5009, 0.9922], ["Si", 0.5282, 0.2373, 0.9993], ["Ge", 0.7425, 0.026, 0.9951], ["Si", 0.4787, 0.7739, 0.9901], ["Ge", 0.7921, 0.4919, 0.9966], ["O", 0.1574, 0.5319, 0.5756], ["O", 0.5682, 0.8138, 0.85], ["O", 0.5751, 0.8758, 0.662], ["Sc", 0.0879, 0.1296, 0.7489], ["Sc", 0.035, 0.0568, 0.5678], ["O", 0.3769, 0.8829, 0.9811], ["O", 0.4963, 0.0832, 0.5786], ["O", 0.7675, 0.5014, 0.7096], ["O", 0.8723, 0.9155, 0.7772], ["O", 0.3663, 0.0373, 0.8546], ["Sc", 0.9999, 0.0078, 0.9228], ["Sc", 0.727, 0.6856, 0.5549], ["O", 0.3089, 0.9936, 0.6556], ["O", 0.8909, 0.2577, 0.6821], ["Sc", 0.3835, 0.4954, 0.6599], ["Sc", 0.8475, 0.3434, 0.7431], ["Sc", 0.4609, 0.2562, 0.7371], ["O", 0.2028, 0.9982, 0.5641], ["Sc", 0.5941, 0.557, 0.7287], ["O", 0.1153, 0.6836, 0.7079], ["O", 0.1085, 0.6207, 0.9787], ["O", 0.5238, 0.6489, 0.5603], ["O", 0.2686, 0.2706, 0.874], ["O", 0.0042, 0.043, 0.5035], ["Sc", 0.5311, 0.733, 0.6224], ["Sc", 0.9026, 0.2387, 0.8368], ["Sc", 0.2495, 0.8799, 0.6122], ["O", 0.3522, 0.4918, 0.5213], ["O", 0.761, 0.1347, 0.61], ["O", 0.1015, 0.7764, 0.6165], ["Sc", 0.7138, 0.8558, 0.7072], ["Sc", 0.7587, 0.2948, 0.5695], ["Sc", 0.9357, 0.0667, 0.6599], ["O", 0.5795, 0.2978, 0.5552], ["Sc", 0.2633, 0.7067, 0.7532], ["Sc", 0.196, 0.9231, 0.836], ["O", 0.727, 0.1426, 0.8295], ["Sc", 0.9302, 0.798, 0.8292], ["O", 0.5676, 0.5035, 0.4808], ["O", 0.0495, 0.9988, 0.7067], ["O", 0.8105, 0.786, 0.8798], ["Sc", 0.2667, 0.3791, 0.5603], ["O", 0.0039, 0.4467, 0.7425], ["O", 0.6293, 0.1188, 0.4631], ["Sc", 0.6259, 0.0061, 0.6109], ["O", 0.2082, 0.0098, 0.9435], ["O", 0.5373, 0.4332, 0.7738], ["Sc", 0.0083, 0.8416, 0.7375], ["O", 0.1348, 0.6296, 0.4653], ["O", 0.5499, 0.9994, 0.9111], ["O", 0.6757, 0.7482, 0.4927], ["O", 0.9377, 0.674, 0.7752], ["O", 0.3079, 0.3305, 0.7734], ["O", 0.4946, 0.1811, 0.7976], ["O", 0.4128, 0.5147, 0.8667], ["Sc", 0.1922, 0.4259, 0.7314], ["O", 0.1705, 0.085, 0.8031], ["O", 0.2917, 0.2487, 0.505], ["O", 0.3079, 0.2219, 0.5956], ["Sc", 0.736, 0.5168, 0.6396], ["Sc", 0.6334, 0.3145, 0.8118], ["O", 0.7375, 0.499, 0.5683], ["Sc", 0.9098, 0.6726, 0.9156], ["O", 0.9045, 0.6952, 0.5606], ["Sc", 0.1093, 0.2939, 0.9037], ["O", 0.4133, 0.4359, 0.5974], ["O", 0.9772, 0.8047, 0.9577], ["O", 0.5475, 0.1223, 0.663], ["Sc", 0.5263, 0.816, 0.7834], ["O", 0.6309, 0.1415, 0.9827], ["Sc", 0.494, 0.2588, 0.6128], ["O", 0.0531, 0.1927, 0.9629], ["O", 0.9509, 0.5625, 0.6434], ["O", 0.6803, 0.2436, 0.7403], ["O", 0.3279, 0.663, 0.631], ["O", 0.784, 0.0303, 0.6967], ["O", 0.6629, 0.3481, 0.6359], ["O", 0.8959, 0.3697, 0.98], ["Sc", 0.1438, 0.6186, 0.6438], ["O", 0.7872, 0.5729, 0.947], ["O", 0.4569, 0.3075, 0.9619], ["Sc", 0.0197, 0.5251, 0.8119], ["Sc", 0.5535, 0.108, 0.8585], ["Sc", 0.3706, 0.9503, 0.9128], ["Sc", 0.4441, 0.9796, 0.7013], ["Sc", 0.4351, 0.6964, 0.8697], ["O", 0.9738, 0.4813, 0.5002], ["O", 0.3022, 0.8128, 0.8793], ["O", 0.3907, 0.8269, 0.5772], ["O", 0.6087, 0.9608, 0.7519], ["O", 0.8816, 0.7814, 0.6906], ["O", 0.1401, 0.2539, 0.7057], ["Sc", 0.7082, 0.2032, 0.6732], ["Sc", 0.3132, 0.1855, 0.818], ["O", 0.9956, 0.6418, 0.8604], ["O", 0.8655, 0.8783, 0.4632], ["O", 0.1916, 0.5445, 0.7889], ["O", 0.9919, 0.1519, 0.8842], ["O", 0.6345, 0.8583, 0.5705], ["Sc", 0.3972, 0.3669, 0.905], ["Sc", 0.9673, 0.5199, 0.5632], ["O", 0.3269, 0.7447, 0.4992], ["O", 0.448, 0.9842, 0.4935], ["O", 0.3483, 0.1199, 0.7253], ["O", 0.386, 0.8399, 0.7388], ["Sc", 0.7611, 0.0655, 0.7675], ["Sc", 0.322, 0.6386, 0.5585], ["Sc", 0.5041, 0.8265, 0.5258], ["O", 0.7895, 0.2622, 0.5039], ["O", 0.1869, 0.4464, 0.6625], ["Sc", 0.6615, 0.8577, 0.9069], ["O", 0.4047, 0.6797, 0.803], ["O", 0.8047, 0.3819, 0.8071], ["O", 0.8032, 0.9836, 0.943], ["Sc", 0.3482, 0.0966, 0.5451], ["O", 0.0258, 0.3731, 0.8524], ["O", 0.4028, 0.3154, 0.6761], ["Sc", 0.3721, 0.495, 0.8012], ["Sc", 0.9177, 0.7717, 0.6208], ["Sc", 0.539, 0.4676, 0.543], ["O", 0.7267, 0.698, 0.6232], ["O", 0.0715, 0.1631, 0.6255], ["Sc", 0.2652, 0.173, 0.664], ["O", 0.5425, 0.2847, 0.8709], ["O", 0.9354, 0.9534, 0.6081], ["O", 0.9375, 0.3532, 0.5896], ["O", 0.1409, 0.8248, 0.7854], ["O", 0.9245, 0.1852, 0.7729], ["Sc", 0.0255, 0.3339, 0.6476], ["O", 0.6404, 0.7191, 0.7463], ["O", 0.2296, 0.4259, 0.9407], ["Sc", 0.9309, 0.6024, 0.7142], ["O", 0.557, 0.5742, 0.6639], ["O", 0.0391, 0.9111, 0.868], ["O", 0.3554, 0.5476, 0.7256], ["O", 0.5271, 0.7469, 0.9397]]}, "structure_after_r2scan": {"lattice_angstrom": [[10.99, 0.0, 0.0], [0.0, 10.99, 0.0], [0.0, 0.0, 30.506]], "sites_fractional": [["Si", 0.9673, 0.9781, 0.4569], ["Si", 0.2868, 0.278, 0.4498], ["Si", 0.021, 0.5271, 0.4526], ["Si", 0.2424, 0.7164, 0.4538], ["Si", 0.5137, 0.0282, 0.4489], ["Si", 0.7402, 0.2095, 0.4595], ["Si", 0.4053, 0.4582, 0.4563], ["Si", 0.7581, 0.7778, 0.449], ["Ge", 0.1185, 0.3709, 0.4101], ["Si", 0.3786, 0.1342, 0.4042], ["Ge", 0.1267, 0.8738, 0.4148], ["Si", 0.3695, 0.6154, 0.4042], ["Ge", 0.6435, 0.3639, 0.4147], ["Si", 0.8757, 0.12, 0.4081], ["Ge", 0.6154, 0.8779, 0.4045], ["Si", 0.8783, 0.6349, 0.4089], ["Si", 0.9971, 0.2462, 0.3621], ["Ge", 0.2485, 0.9995, 0.3629], ["Si", 0.0036, 0.754, 0.3623], ["Ge", 0.243, 0.4939, 0.359], ["Si", 0.5054, 0.2572, 0.3617], ["Ge", 0.7499, 0.002, 0.3596], ["Si", 0.4962, 0.7449, 0.3606], ["Ge", 0.7534, 0.5046, 0.3637], ["Si", 0.1236, 0.1264, 0.3152], ["Si", 0.3764, 0.3736, 0.3152], ["Si", 0.1236, 0.6264, 0.3152], ["Si", 0.3764, 0.8736, 0.3152], ["Si", 0.6236, 0.1264, 0.3152], ["Si", 0.8764, 0.3736, 0.3152], ["Si", 0.6236, 0.6264, 0.3152], ["Si", 0.8764, 0.8736, 0.3152], ["Si", 0.9986, 0.0014, 0.2712], ["Si", 0.2514, 0.2486, 0.2712], ["Si", 0.9986, 0.5014, 0.2712], ["Si", 0.2514, 0.7486, 0.2712], ["Si", 0.4986, 0.0014, 0.2712], ["Si", 0.7514, 0.2486, 0.2712], ["Si", 0.4986, 0.5014, 0.2712], ["Si", 0.7514, 0.7486, 0.2712], ["Ge", 0.1236, 0.3736, 0.2262], ["Si", 0.3764, 0.1264, 0.2262], ["Ge", 0.1236, 0.8736, 0.2262], ["Si", 0.3764, 0.6264, 0.2262], ["Ge", 0.6236, 0.3736, 0.2262], ["Si", 0.8764, 0.1264, 0.2262], ["Ge", 0.6236, 0.8736, 0.2262], ["Si", 0.8764, 0.6264, 0.2262], ["Si", 0.9986, 0.2486, 0.1801], ["Ge", 0.2514, 0.0014, 0.1801], ["Si", 0.9986, 0.7486, 0.1801], ["Ge", 0.2514, 0.5014, 0.1801], ["Si", 0.4986, 0.2486, 0.1801], ["Ge", 0.7514, 0.0014, 0.1801], ["Si", 0.4986, 0.7486, 0.1801], ["Ge", 0.7514, 0.5014, 0.1801], ["Si", 0.1236, 0.1264, 0.1351], ["Si", 0.3764, 0.3736, 0.1351], ["Si", 0.1236, 0.6264, 0.1351], ["Si", 0.3764, 0.8736, 0.1351], ["Si", 0.6236, 0.1264, 0.1351], ["Si", 0.8764, 0.3736, 0.1351], ["Si", 0.6236, 0.6264, 0.1351], ["Si", 0.8764, 0.8736, 0.1351], ["Si", 0.9976, 0.0009, 0.0909], ["Si", 0.2534, 0.2479, 0.0903], ["Si", 0.0015, 0.5001, 0.0923], ["Si", 0.2567, 0.7439, 0.0891], ["Si", 0.5001, 0.9974, 0.0888], ["Si", 0.749, 0.2526, 0.0909], ["Si", 0.4989, 0.5039, 0.0868], ["Si", 0.7497, 0.7502, 0.0887], ["Ge", 0.1195, 0.3683, 0.047], ["Si", 0.3817, 0.1305, 0.0442], ["Ge", 0.1237, 0.8709, 0.0476], ["Si", 0.3735, 0.6222, 0.036], ["Ge", 0.6306, 0.3801, 0.0423], ["Si", 0.8731, 0.1272, 0.047], ["Ge", 0.6232, 0.8707, 0.0389], ["Si", 0.8864, 0.6298, 0.0475], ["Si", 0.9795, 0.2615, 0.0024], ["Ge", 0.2535, 0.9923, 0.0014], ["Si", 0.0252, 0.7318, 0.0011], ["Ge", 0.2149, 0.5007, 0.9933], ["Si", 0.5248, 0.2354, 0.9996], ["Ge", 0.7387, 0.0264, 0.9959], ["Si", 0.475, 0.7735, 0.9909], ["Ge", 0.7911, 0.4902, 0.9979], ["O", 0.1622, 0.517, 0.5694], ["O", 0.5599, 0.8116, 0.8496], ["O", 0.5697, 0.8687, 0.6601], ["Sc", 0.0786, 0.128, 0.7476], ["Sc", 0.0322, 0.0393, 0.5672], ["O", 0.374, 0.8827, 0.9817], ["O", 0.4887, 0.0774, 0.5778], ["O", 0.7598, 0.4964, 0.7078], ["O", 0.8653, 0.9127, 0.7774], ["O", 0.3554, 0.0382, 0.8554], ["Sc", 0.9937, 0.0075, 0.924], ["Sc", 0.7266, 0.6809, 0.5524], ["O", 0.3037, 0.985, 0.6543], ["O", 0.8846, 0.2509, 0.682], ["Sc", 0.3757, 0.49, 0.6564], ["Sc", 0.8392, 0.3399, 0.7428], ["Sc", 0.4517, 0.2553, 0.7363], ["O", 0.2024, 0.9867, 0.5646], ["Sc", 0.5842, 0.5509, 0.7259], ["O", 0.1087, 0.6796, 0.7084], ["O", 0.1051, 0.6202, 0.9795], ["O", 0.5228, 0.6375, 0.5551], ["O", 0.2572, 0.2727, 0.8735], ["O", 0.005, 0.0366, 0.5033], ["Sc", 0.5322, 0.7263, 0.6195], ["Sc", 0.8931, 0.2358, 0.837], ["Sc", 0.251, 0.866, 0.6112], ["O", 0.3653, 0.4831, 0.5085], ["O", 0.7574, 0.1271, 0.6099], ["O", 0.0975, 0.7705, 0.6158], ["Sc", 0.7056, 0.8507, 0.7067], ["Sc", 0.7582, 0.2844, 0.5699], ["Sc", 0.9252, 0.0601, 0.6583], ["O", 0.5761, 0.2902, 0.5536], ["Sc", 0.256, 0.7039, 0.7534], ["Sc", 0.1887, 0.9222, 0.836], ["O", 0.7161, 0.1398, 0.8286], ["Sc", 0.9246, 0.7961, 0.8301], ["O", 0.5558, 0.4408, 0.4637], ["O", 0.0383, 0.9962, 0.7065], ["O", 0.8042, 0.7846, 0.8803], ["Sc", 0.2674, 0.3671, 0.5553], ["O", 0.9966, 0.4426, 0.7422], ["O", 0.6258, 0.1139, 0.4659], ["Sc", 0.6205, 0.9991, 0.6088], ["O", 0.2019, 0.0062, 0.9451], ["O", 0.5269, 0.4295, 0.7723], ["Sc", 0.0003, 0.8384, 0.7378], ["O", 0.1328, 0.6205, 0.4668], ["O", 0.5422, 0.9982, 0.9102], ["O", 0.6719, 0.7337, 0.4902], ["O", 0.9296, 0.6708, 0.7752], ["O", 0.2987, 0.3272, 0.772], ["O", 0.4842, 0.1761, 0.7956], ["O", 0.4036, 0.5131, 0.8666], ["Sc", 0.186, 0.4237, 0.7302], ["O", 0.163, 0.0828, 0.8015], ["O", 0.2764, 0.2367, 0.5031], ["O", 0.3021, 0.2204, 0.593], ["Sc", 0.7338, 0.5076, 0.6374], ["Sc", 0.623, 0.3107, 0.8109], ["O", 0.725, 0.492, 0.564], ["Sc", 0.9043, 0.6715, 0.9165], ["O", 0.9037, 0.6845, 0.5599], ["Sc", 0.0989, 0.2944, 0.9043], ["O", 0.4075, 0.4414, 0.5889], ["O", 0.9716, 0.8025, 0.9584], ["O", 0.5418, 0.1158, 0.6604], ["Sc", 0.5197, 0.8107, 0.7831], ["O", 0.6286, 0.1417, 0.9823], ["Sc", 0.4892, 0.2509, 0.6106], ["O", 0.0449, 0.19, 0.9626], ["O", 0.948, 0.5673, 0.6443], ["O", 0.6711, 0.2402, 0.7393], ["O", 0.3205, 0.6563, 0.6282], ["O", 0.7747, 0.0262, 0.6964], ["O", 0.6574, 0.3405, 0.6339], ["O", 0.8933, 0.368, 0.9812], ["Sc", 0.1361, 0.6165, 0.6457], ["O", 0.7844, 0.5691, 0.9475], ["O", 0.4533, 0.3035, 0.9613], ["Sc", 0.013, 0.5235, 0.8119], ["Sc", 0.5426, 0.1044, 0.8573], ["Sc", 0.3624, 0.9486, 0.9138], ["Sc", 0.4381, 0.9737, 0.7002], ["Sc", 0.4274, 0.6948, 0.87], ["O", 0.966, 0.473, 0.4973], ["O", 0.2958, 0.8125, 0.8789], ["O", 0.3927, 0.8132, 0.5756], ["O", 0.6023, 0.9546, 0.7514], ["O", 0.8729, 0.7769, 0.691], ["O", 0.1353, 0.249, 0.7031], ["Sc", 0.7003, 0.1972, 0.673], ["Sc", 0.3034, 0.1847, 0.8185], ["O", 0.9897, 0.6405, 0.8604], ["O", 0.8593, 0.8767, 0.4668], ["O", 0.1857, 0.5412, 0.788], ["O", 0.9844, 0.1509, 0.884], ["O", 0.629, 0.8487, 0.569], ["Sc", 0.3873, 0.3652, 0.9057], ["Sc", 0.973, 0.5146, 0.5592], ["O", 0.3237, 0.7358, 0.4986], ["O", 0.4433, 0.9789, 0.4932], ["O", 0.3433, 0.1177, 0.7219], ["O", 0.3782, 0.838, 0.7393], ["Sc", 0.7543, 0.0607, 0.767], ["Sc", 0.329, 0.6278, 0.5578], ["Sc", 0.5014, 0.8169, 0.5218], ["O", 0.7936, 0.2461, 0.5063], ["O", 0.1799, 0.4423, 0.6607], ["Sc", 0.6548, 0.8573, 0.9074], ["O", 0.3974, 0.6749, 0.8024], ["O", 0.7942, 0.3782, 0.8063], ["O", 0.7986, 0.9823, 0.9435], ["Sc", 0.3422, 0.0857, 0.5425], ["O", 0.0138, 0.3722, 0.8523], ["O", 0.3986, 0.3113, 0.6723], ["Sc", 0.3638, 0.4915, 0.8019], ["Sc", 0.9128, 0.761, 0.6208], ["Sc", 0.5523, 0.4568, 0.5375], ["O", 0.7229, 0.688, 0.6208], ["O", 0.0601, 0.1562, 0.6225], ["Sc", 0.2613, 0.1656, 0.6624], ["O", 0.5281, 0.2818, 0.8689], ["O", 0.9257, 0.9425, 0.6079], ["O", 0.9236, 0.361, 0.5921], ["O", 0.1328, 0.8204, 0.786], ["O", 0.9164, 0.1825, 0.7729], ["Sc", 0.0208, 0.3252, 0.6473], ["O", 0.6297, 0.7126, 0.7443], ["O", 0.2222, 0.424, 0.9416], ["Sc", 0.9213, 0.5991, 0.7145], ["O", 0.5507, 0.5661, 0.6606], ["O", 0.0331, 0.9104, 0.8686], ["O", 0.347, 0.5433, 0.7221], ["O", 0.5206, 0.7473, 0.9396]]}, "definitions": "The barrier for holes is the channel's valence edge less the insulator's, and that for electrons is the insulator's conduction edge less the channel's. By our own rule, the glass's valence edge passes over one filled level for every 20 anions, which in oxides usually puts it 0.2 to 0.7 eV under the highest, and with nitrogen can put it further. Its conduction edge passes over up to as many empty levels that are spread over fewer than ten atoms.", "run_times": ["r²SCAN and HSE06 on the channel's crystal in our DFT code (8 atoms): 120 s on 16 vCPUs (Intel Xeon).", "melt, quench and vibrations of the glass with PET-MAD, 6 runs (105 atoms): 959 to 2,937 s each on 4 vCPUs (AMD EPYC, Intel Xeon).", "r²SCAN relaxation of the glass in our DFT code, 6 runs (105 atoms): 75 to 466 s each on 16 vCPUs (AMD EPYC, Intel Xeon).", "levels of the glass in our DFT code, once with HSE06 and twice with dielectric-dependent PBE0, 6 runs (105 atoms): 253 to 497 s each on 16 vCPUs (AMD EPYC).", "melt and quench of the insulator on the channel with PET-MAD, 10 runs (224 atoms): 526 to 924 s each on 16 vCPUs (Intel Xeon).", "r²SCAN relaxation of the stack in our DFT code, 10 runs (224 atoms): 149 to 356 s each on 16 vCPUs (AMD EPYC)."]}